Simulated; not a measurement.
{"formula": "Bi2Se2S", "space_group": "R-3m", "property": "surface energy and band edges", "of": {"face": "(0 0 0 1)", "termination": "Se, with Bi at 1.58 Å beneath it as cut"}, "method": {"name": "r²SCAN+rVV10 on a slab, with HSE06 for the band edges that are marked so", "program": "dft", "known_error": "In our tests on ten faces, ionisation energies were on average 0.4 eV off in HSE06 and 0.8 in r²SCAN, and up to 1.1 and 1.7 too low (MgO), and seven faces' affinities 0.3 and 0.4 eV off on average, and up to 0.9 and 1.2; the surface energy is untested."}, "notes": ["Layers, chains or molecules can stay where the learned potential left them, with forces under the limit, so the outer atoms' moves are unsure.", "The cut breaks no bond between nearest neighbours.", "The slab is bare and stoichiometric. A learned potential (PET-OMat) chose its cut and starting positions, from which r²SCAN+rVV10 relaxed it, with its middle held. A reconstruction may have been missed.", "The remaining notes are on the crystal's structure and ground state.", "Without spin–orbit coupling, the gap in r²SCAN+rVV10 of a compound of Pb, Bi or Po can be far wider than the real one, as it is in PbTe and Bi₂Te₃.", "With spin–orbit coupling a gap in r²SCAN+rVV10 is usually too narrow, so it needn't be nearer the real one than the gap without."], "caution": "Some of these results are doubtful; see the notes after them.", "structure": {"cell": {"a": 4.096, "c": 28.965}, "sites": [["Bi", "6c", 0, 0, 0.3962], ["Se", "6c", 0, 0, 0.216], ["S", "3a", 0, 0, 0]], "relaxed_in": "r²SCAN+rVV10", "starting_structure": "a calculated one from the Alexandria database", "slab": {"atoms": 15, "thickness_A": 29.0, "surface_cell": {"a": 4.1, "b": 4.1, "gamma": 120.0}}}, "values": {"surface_energy_J_per_m2": 0.15, "cleavage_energy_meV_per_A2": 18.9, "ionisation_energy_eV": 5.72, "electron_affinity_eV": 5.13, "ionisation_energy_hse06_eV": 5.87, "electron_affinity_hse06_eV": 5.06, "gap_at_face_eV": 0.59, "tensile_surface_stress_averaged_over_directions_N_per_m": 0.1, "outer_atoms_move_out_from_slab_middle_A": {"Se": -0.01}}, "ground_state": {"method": "r²SCAN+rVV10", "program": "dft", "energy_above_hull_meV_per_atom": 0, "magnetic_order": "none"}, "notes_on_the_results": {"notes": ["The values leave out spin–orbit coupling, which takes the crystal's gap from 0.59 to 0.00 eV, and can move both band edges. If it inverts the bands, the real face may have states that cross the gap.", "The remaining notes are on the crystal's structure and ground state.", "Learned potentials relaxed some other structures of this formula and put them higher, and DFT didn't calculate them, so one may still be lower."]}, "run_times": {"this_property": ["The learned potential PET-OMat, first guess at the structure, which DFT may not use (5 atoms): 10 s on 4 vCPUs (AMD EPYC).", "The learned potential PET-OMat, screening and relaxations of candidate slabs (at most 128 atoms, 14 faces): 2.4 min on 16 vCPUs (AMD EPYC).", "r²SCAN+rVV10 relaxation in a fixed cell (10 atoms, 36 k-points, cell with vacuum, 5 steps): 17 s on 4 vCPUs (AMD EPYC).", "r²SCAN+rVV10 relaxation in a fixed cell (15 atoms, 36 k-points, cell with vacuum, 2 steps): 6 s on 16 vCPUs (AMD EPYC).", "r²SCAN+rVV10 single point, 4 runs: from 13 s (10 atoms, 16 k-points, cell with vacuum) to 24 s (15 atoms, 49 k-points, cell with vacuum) on 4 vCPUs (Intel Xeon), summing to 66 s.", "r²SCAN+rVV10 single point with band energies (15 atoms, 49 k-points, bands at 16 k-points, cell with vacuum): 9 s on 16 vCPUs (AMD EPYC).", "r²SCAN+rVV10 single point with band energies, 2 runs (5 atoms, bands at 1 k-point): 7 s (121 k-points) and 8 s (144 k-points) on 4 vCPUs (AMD EPYC).", "HSE06 single point with band energies (5 atoms, 121 k-points, bands at 4 k-points): 36 s on 16 vCPUs (AMD EPYC).", "HSE06 single point (10 atoms, 16 k-points, cell with vacuum): 25 s on 16 vCPUs (AMD EPYC).", "Together these used 66 vCPU-minutes."]}}